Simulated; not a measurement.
{"formula": "AgSCN", "space_group": "Pnnm", "property": "electric field gradients and quadrupole couplings", "method": {"name": "r²SCAN", "program": "dft", "known_error": "In our tests on 74 crystals, 83 quadrupole couplings of various elements lay typically 10% from the measured ones, and within 25% four times in five, though small ones can be far off."}, "notes": ["The gradients are for atoms at rest. Vzz is the tensor's principal value of largest size. A coupling is the size of eQVzz/h, for the isotope's tabulated quadrupole moment Q (Stone, IAEA, INDC(NDS)-0833, 2021).", "The remaining notes are on the crystal's structure and ground state.", "r²SCAN puts Cu's and Ag's filled d levels too high, so such a compound's gap is typically 0.6 to 1.1 eV too narrow, and can close."], "values": {"sites": {"Ag": {"Vzz_1e21_V_per_m2": -8.55, "asymmetry": 0.7}, "C": {"Vzz_1e21_V_per_m2": -2.87, "asymmetry": 0.03}, "N": {"Vzz_1e21_V_per_m2": -3.96, "asymmetry": 0.07, "Vzz_axis": "towards a neighbouring C", "isotope": "14N", "quadrupole_coupling_size_MHz": 1.96, "highest_NQR_line_MHz": 1.5}, "S": {"Vzz_1e21_V_per_m2": 20.3, "asymmetry": 0.06, "isotope": "33S", "quadrupole_coupling_size_MHz": 34.0, "highest_NQR_line_MHz": 17.0}}}, "structure": {"cell": {"a": 6.948, "b": 11.255, "c": 4.139}, "sites": [["Ag", "4g", 0.168, 0.1443, 0], ["C", "4g", 0.3463, 0.872, 0], ["N", "4g", 0.2495, 0.9567, 0], ["S", "4g", 0.4778, 0.7499, 0]], "relaxed_in": "r²SCAN", "starting_structure": "a calculated one from the Materials Project"}, "ground_state": {"method": "r²SCAN", "program": "dft", "energy_above_hull_meV_per_atom": 276, "magnetic_order": "none"}, "notes_on_the_results": {"notes": ["Among the atoms of N, Vzz lies along 2 different directions.", "By Löwdin's projections, N's p orbital along the axis of Vzz holds 1.46 electrons, and the two across it 1.22 each on average. These counts move charge from anions to cations, so they compare only between sites with like neighbours, and to about 0.03 electron. In our tests such counts followed large changes of a gradient, but not always those of about 10%.", "The remaining notes are on the crystal's structure and ground state.", "Another structure of this formula, a measured one (COD 8100412) in space group C2/c, lies 7 meV per atom below the crystal."]}, "run_times": {"this_property": ["r²SCAN single point with electric field gradients (16 atoms, 120 k-points): 16 s on 4 vCPUs (AMD EPYC).", "r²SCAN single point (16 atoms, 120 k-points): 22 s on 4 vCPUs (AMD EPYC).", "Together these used 2.5 vCPU-minutes."]}}